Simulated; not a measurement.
{"formula": "CuHg2GaS4", "space_group": "I-4", "property": "electric field gradients and quadrupole couplings", "method": {"name": "r²SCAN", "program": "dft", "known_error": "These runs use's own PAW data, which differ from the ground state's."}, "notes": ["The gradients are for atoms at rest. Vzz is the tensor's principal value of largest size. A coupling is the size of eQVzz/h, for the isotope's tabulated quadrupole moment Q (Stone, IAEA, INDC(NDS)-0833, 2021). A site's number counts its element's sites in the structure's order.", "Spin–orbit coupling is left out, which can move the gradients at and beside Hg. In our tests it moved some heavy elements' by next to nothing, and Bi's in Bi₂Se₃ by over half.", "The remaining notes are on the crystal's structure and ground state.", "The ground state's two gaps alone don't show whether spin–orbit coupling has inverted the bands.", "r²SCAN puts Cu's and Ag's filled d levels too high, so such a compound's gap is typically 0.6 to 1.1 eV too narrow, and can close."], "caution": "Some of these results are doubtful; see the notes after them.", "structure": {"cell": {"a": 5.661, "c": 10.972}, "sites": [["Cu", "2a", 0, 0, 0], ["Hg", "2b", 0, 0, 0.5], ["Hg", "2c", 0, 0.5, 0.25], ["Ga", "2d", 0, 0.5, 0.75], ["S", "8g", 0.2075, 0.2506, 0.8758]], "relaxed_in": "r²SCAN", "starting_structure": "a calculated one from the Alexandria database"}, "values": {"sites": {"Cu": {"Vzz_1e21_V_per_m2": -0.76, "asymmetry": 0.0, "isotope": "63Cu", "quadrupole_coupling_size_MHz": 4.03, "highest_NQR_line_MHz": 2.01}, "Hg1": {"Vzz_1e21_V_per_m2": 3.49, "asymmetry": 0.0, "Vzz_axis": "along c", "isotope": "201Hg", "quadrupole_coupling_size_MHz": 32.7, "highest_NQR_line_MHz": 16.3}, "Hg2": {"Vzz_1e21_V_per_m2": 11.3, "asymmetry": 0.0, "Vzz_axis": "along c", "isotope": "201Hg", "quadrupole_coupling_size_MHz": 106, "highest_NQR_line_MHz": 52.8}, "Ga": {"Vzz_1e21_V_per_m2": -0.7, "asymmetry": 0.0, "isotope": "69Ga", "quadrupole_coupling_size_MHz": 2.91, "highest_NQR_line_MHz": 1.46}, "S": {"Vzz_1e21_V_per_m2": 4.62, "asymmetry": 0.95, "isotope": "33S", "quadrupole_coupling_size_MHz": 7.76, "highest_NQR_line_MHz": 4.43}}}, "ground_state": {"method": "r²SCAN", "program": "dft", "energy_above_hull_meV_per_atom": 17, "magnetic_order": "none"}, "notes_on_the_results": {"notes": ["We haven't compared a gradient at Hg1 and Hg2 with measurement, so the known error doesn't cover it.", "Where the asymmetry is near 1, Vzz's sign and axis say little."]}, "run_times": {"this_property": ["r²SCAN single point with electric field gradients (8 atoms, 245 k-points): 12 s on 4 vCPUs (Intel Xeon)."]}}